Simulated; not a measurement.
{"formula": "SrScIrO6", "space_group": "P312", "property": "a calculation that gave no result", "of": {"calculation": "magnetocrystalline anisotropy", "settings": {"functional": "r2SCAN", "self-consistent": false}}, "method": {"name": "magnetocrystalline anisotropy, for the crystal as relaxed in r²SCAN", "program": "dft"}, "notes": ["The remaining notes are on the crystal's structure and ground state.", "Without a U, r²SCAN can turn an insulating oxide or halide with moments into a metal.", "The magnetic orders were compared without spin–orbit coupling, which is strong on Ir, and can change which is lowest.", "r²SCAN can give a metal moments that are too large, or that the real one lacks, and can choose the wrong order."], "caution": "The crystal's structure or ground state is in some doubt; see the notes after the results.", "structure": {"cell": {"a": 5.303, "c": 5.278}, "sites": [["Sr", "1a", 0, 0, 0], ["Sc", "1d", "1/3", "2/3", 0.5], ["Ir", "1f", "2/3", "1/3", 0.5], ["O", "6l", 0.3852, 0.0274, 0.7041]], "relaxed_in": "r²SCAN", "starting_structure": "a calculated one from the Alexandria database"}, "ground_state": {"method": "r²SCAN", "program": "dft", "energy_above_hull_meV_per_atom": 92, "magnetic_order": "ferromagnetic"}, "notes_on_the_results": {"notes": ["The anisotropy is not settled, since the spins' response to spin–orbit coupling could not be solved.", "The remaining notes are on the crystal's structure and ground state.", "The Ir ions lie on a symmetry axis and, by a rough count from the net moment, may have their d level partly filled. Uniform strains that split it led to no clearly lower state, but no run started from a Jahn–Teller distortion that alternates from ion to ion. So r²SCAN could have missed a gap that needs such a distortion, or an order of the orbitals or charges."]}, "run_times": {"this_calculation": ["r²SCAN single point with force-theorem magnetic anisotropy, stopped by an error (9 atoms, 7×7×7 k-mesh, spin-polarised): 33 s on 16 vCPUs (AMD EPYC)."]}}